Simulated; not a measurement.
{"series": "Ru(dmbd)(CO)3* → Ru(CH3C(CH)C(CH2)CH3)(CO)3* + H* (dmbd is 2,3-dimethylbutadiene, C6H10) on CsCl-type RuSi(110)", "what_changes": "the layer that covers the face", "about": "These values are gathered from the members' own records, and the series may have further members that aren't given here. A pair of members is compared in the methods that have both. The methods disagree on it if two put it in opposite orders, each by more than any stated margin, and it's otherwise too close to tell if one is within that margin. Signs are counted likewise. A percentage is null where the mean size is within the margin. Agreement between methods doesn't show that they're right.", "quantities": [{"quantity": "the top above the free molecule, in eV", "methods_and_checks": ["Plane-wave PAW DFT. rev-vdW-DF2 made the structures and vibrations, from starts that learned potentials proposed, and r²SCAN+rVV10, optB88-vdW and RPBE are single points on those structures. optB88-vdW is close kin to rev-vdW-DF2, so their agreement shows little. RPBE has no dispersion, so it binds large fragments too weakly, to the slab and to each other. A star marks what is adsorbed. Energies are electronic, with no zero-point energy unless they say so. PET-MAD ran with D3 dispersion. A covered cell keeps its whole layer, and no barrier to getting through that is counted. Against 15 barriers of small molecules on Ru, Rh, Ir and NiAl, derived from measurements (three are those of functionals that match molecular beams, one of them RPBE), the mean absolute error was 0.41 eV (46% of the mean size) in rev-vdW-DF2, 0.50 (55%) in r²SCAN+rVV10, 0.35 (39%) in optB88-vdW and 0.16 (18%) in RPBE. On average rev-vdW-DF2 put the 7 from the gas 0.56 eV (77%) too low, the 5 splittings on the surface 0.29 eV (31%) too low and the 3 recombinations 0.28 eV (22%) too high. In rev-vdW-DF2, 29 differences between them of over 0.2 eV (0.87 on average) were 58% off, and 86% had the right sign. So rev-vdW-DF2 missed our pass mark (0.2 eV and 25%, with differences under 50% off and 85% right in sign). RPBE met it. Trends between faces are barely tested. No measured case had a halogen, a precursor or a large ligand, or was on Mo or a silicide. That check is of clean faces. Among spectators only two values were checked, water's binding among O on Ru and CO's barrier to burning among O on Rh (with 0.44 of a layer, against the measured 0.5), and the mean absolute error was 0.18 eV (20% of the mean size) in rev-vdW-DF2, 0.33 (37%) in r²SCAN+rVV10, 0.18 (21%) in optB88-vdW and 0.27 (30%) in RPBE. These are too few for a pass."], "members": [{"member": "none", "rev-vdW-DF2": 0.21, "r²SCAN+rVV10": 0.09, "optB88-vdW": 0.22, "RPBE": 1.87}, {"member": "dmbd*, 2 in the cell, or 1.2 a nm² (dmbd is 2,3-dimethylbutadiene, C6H10)", "rev-vdW-DF2": 0.36, "r²SCAN+rVV10": 0.29, "optB88-vdW": 0.28, "RPBE": 2.09}], "agreement": {"margin": 0.05, "all methods but RPBE": {"on_each_member's_sign": {"agree": 2, "disagree": 0}, "on_each_pair's_order": {"agree": 1, "disagree": 0}}, "all methods": {"on_each_member's_sign": {"agree": 2, "disagree": 0}, "on_each_pair's_order": {"agree": 1, "disagree": 0}}, "r²SCAN+rVV10 against rev-vdW-DF2": {"on_each_member's_sign": {"agree": 2, "disagree": 0}, "on_each_pair's_order": {"agree": 1, "disagree": 0}, "mean_difference": -0.095, "mean_absolute_difference_as_percent_of_the_mean_size": 33.3, "mean_absolute_difference_in_changes_between_members_as_percent_of_their_mean_size": 33.3}, "optB88-vdW against rev-vdW-DF2": {"on_each_member's_sign": {"agree": 2, "disagree": 0}, "on_each_pair's_order": {"agree": 1, "disagree": 0}, "mean_difference": -0.035, "mean_absolute_difference_as_percent_of_the_mean_size": 15.8, "mean_absolute_difference_in_changes_between_members_as_percent_of_their_mean_size": 60.0}, "RPBE against rev-vdW-DF2": {"on_each_member's_sign": {"agree": 2, "disagree": 0}, "on_each_pair's_order": {"agree": 1, "disagree": 0}, "mean_difference": 1.7, "mean_absolute_difference_as_percent_of_the_mean_size": 594.7, "mean_absolute_difference_in_changes_between_members_as_percent_of_their_mean_size": 46.7}}}]}